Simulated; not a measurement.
{"formula": "SrMn2(P2O7)2", "space_group": "P-1", "property": "surface energy and band edges", "of": {"face": "(1 1 2)", "termination": "O, with half a plane of O at 0.34 Å and O at 0.98 Å beneath it as cut"}, "method": {"name": "r²SCAN+U (U = 1.7 eV on Mn) on a slab", "program": "dft"}, "notes": ["The cut isn't flat, but goes round some atoms.", "The cut breaks 7.2 Mn–O (1.94 to 2.24 Å) and 4.8 Sr–O (2.53 to 2.60 Å) bonds per nm², for the two new faces together.", "In the slab, the orbitals that have a U started from the crystal's own filling. The free atoms were slightly shaken. The outer ions' other fillings weren't searched, and one may lie lower.", "The slab is bare and stoichiometric. A learned potential (PET-OMat) chose its cut and starting positions, from which r²SCAN+U relaxed it.", "The remaining notes are on the crystal's structure and ground state.", "In our tests on oxides, the gap in r²SCAN with a U missed measured ones by 0.5 eV on average, and was about as often too wide as too narrow.", "r²SCAN+U can choose the wrong magnetic order, or give one to a crystal that really has none."], "caution": "Some of these results are doubtful; see the notes after them.", "values": {"surface_energy_J_per_m2": null, "ionisation_energy_eV": null, "electron_affinity_eV": null}, "structure": {"cell": {"a": 4.778, "b": 7.194, "c": 7.952, "alpha": 87.02, "beta": 85.25, "gamma": 71.01}, "sites": [["Sr", "1a", 0, 0, 0], ["Mn", "1b", 0, 0, 0.5], ["Mn", "1e", 0.5, 0.5, 0], ["P", "2i", 0.0285, 0.3776, 0.241], ["P", "2i", 0.3933, 0.2249, 0.7042], ["O", "2i", 0.0975, 0.1877, 0.342], ["O", "2i", 0.1162, 0.6459, 0.9195], ["O", "2i", 0.1875, 0.1025, 0.7122], ["O", "2i", 0.2005, 0.4503, 0.6556], ["O", "2i", 0.3116, 0.428, 0.1991], ["O", "2i", 0.3731, 0.8161, 0.4424], ["O", "2i", 0.4882, 0.7757, 0.1228]], "relaxed_in": "r²SCAN+U (U = 1.7 eV on Mn)", "starting_structure": "a guess, made by putting other elements into another crystal's structure, and relaxing or resizing it with learned potentials", "slab": {"atoms": 168, "thickness_A": 12.4, "surface_cell": {"a": 12.16, "b": 14.45, "gamma": 70.7}}}, "ground_state": {"method": "r²SCAN+U", "program": "dft", "energy_above_hull_meV_per_atom": 0, "magnetic_order": "antiferromagnetic"}, "notes_on_the_results": {"notes": ["The slab, or the cell that it's set against, may not have kept the crystal's state of spins and orbitals, since the slab has under a quarter of that cell's gap. So its figures are unreliable, and none is given as a value."], "on_the_method": {"known_error": "None applies, since it gives no value."}}, "run_times": {"this_property": ["The learned potential PET-OMat, first guess at the structure, which DFT may not use (42 atoms): 12 s on 4 vCPUs (AMD EPYC).", "The learned potential PET-OMat, screening and relaxations of candidate slabs, 4 runs: from 1.9 min (at most 96 atoms, 1 face) to 19 min (at most 200 atoms, 9 faces) on 16 vCPUs, summing to 29 min.", "r²SCAN+U relaxation in a fixed cell (168 atoms, 4 k-points, spin-polarised, cell with vacuum, 14 steps): 2.4 h on 32 vCPUs (Intel Xeon).", "r²SCAN+U relaxation in a fixed cell, 3 runs (spin-polarised): from 5.3 min (42 atoms, 40 k-points, 7 steps) to 2.0 h (84 atoms, 8 k-points, cell with vacuum, 39 steps) on 16 vCPUs, summing to 2.2 h.", "r²SCAN+U single point, 6 runs (spin-polarised): from 20 s (42 atoms, 30 k-points) to 1.8 h (126 atoms, 10 k-points, cell with vacuum) on 16 vCPUs, summing to 1.9 h.", "r²SCAN+U single point, 4 runs (spin-polarised): from 7.4 min (42 atoms, 432 k-points) to 46 min (126 atoms, 48 k-points, cell with vacuum) on 32 vCPUs, summing to 96 min.", "r²SCAN+U single point, with its SCF unconverged (126 atoms, 48 k-points, spin-polarised, cell with vacuum): 5.0 h on 32 vCPUs (Intel Xeon).", "r²SCAN+U single point, out of memory (126 atoms, 48 k-points, spin-polarised, cell with vacuum): 58 s on 32 vCPUs (Intel Xeon).", "r²SCAN+U single point, unfinished (126 atoms, 72 k-points, spin-polarised, cell with vacuum): 28 s on 32 vCPUs (AMD EPYC).", "r²SCAN+U single point with band energies (42 atoms, 20 k-points, bands at 1 k-point, spin-polarised): 19 s on 16 vCPUs (AMD EPYC).", "HSE06 single point with band energies (42 atoms, 20 k-points, bands at 4 k-points, spin-polarised): 13 min on 32 vCPUs (AMD EPYC).", "Together these used 369 vCPU-hours.", "These runs were for 4 cuts of its faces together."]}}